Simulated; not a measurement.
{"formula": "Ca2Pd4AuAs3", "space_group": "P-4m2", "property": "optical response and colour of a metal", "method": {"name": "r²SCAN", "program": "dft", "known_error": "In our tests on 21 metals, its reflectance near 633 nm missed the measured one by 4 percentage points in the median, but by 19 to 28 in copper, TiN and AuAl₂, and in an earlier test by 38 in VN."}, "notes": ["The spectrum is that of independent particles, without local fields or spin–orbit coupling. The free electrons' damping isn't calculated, but taken as 0.1 eV. The transitions between bands are smeared by 0.1 eV, and their lifetimes, which would smooth peaks and dips, are left out.", "A reflectance is a flat surface's at normal incidence, and the colour is that of its mirror reflection in daylight. They and ε are means over polarisations. The film is free-standing and has that mean ε, and the sunlight is AM1.5G. The sphere is far smaller than the wavelength, and a value for a range is a mean over photon energy.", "The lowest plasmon is taken as the first energy at which ε₁ rises through zero with an ε₂ under 2, or under 5 if that zero is sharp. The strongest peak of energy loss can lie far higher. Over 8 eV ε₁ often grazes zero, so the plasmon can be many eV wide, and another zero could have counted. Its energy hasn't been tested against measurement."], "structure": {"cell": {"a": 4.248, "c": 10.66}, "sites": [["Ca", "2g", 0, 0.5, 0.2503], ["Pd", "1a", 0, 0, 0], ["Pd", "1b", 0.5, 0.5, 0], ["Pd", "2g", 0, 0.5, 0.6487], ["Au", "1c", 0.5, 0.5, 0.5], ["As", "1d", 0, 0, 0.5], ["As", "2g", 0, 0.5, 0.871]], "relaxed_in": "r²SCAN", "starting_structure": "a calculated one from the Alexandria database"}, "values": {"unscreened_plasma_energy_of_free_electrons_eV": 4.35, "least_unscreened_plasma_energy_over_polarisations_eV": 3.83, "polarisation_of_plasmon_and_onset": "across c", "lowest_plasmon_eV": 13.65, "interband_onset_eV": null, "reflectance_percent": {"450 nm": 41, "550 nm": 49, "633 nm": 57, "650 nm": 58}, "permittivity_at_633_nm": {"ε1": -5.9, "ε2": 12}, "interband_ε2": {"0.5 eV": 54, "0.75 eV": 32, "1 eV": 27, "1.25 eV": 21, "1.5 eV": 17, "2 eV": 11, "3 eV": 7.3, "5 eV": 5.9}, "plasmonic_quality_−ε1/ε2_at_633_nm": 0.51, "colour_CIELAB": {"L*": 76, "a*": 1, "b*": 9, "C*": 9}, "sunlight_absorbed_by_an_opaque_piece_percent": 42, "daylight_through_a_10_nm_film_percent": 40, "width_of_hyperbolic_range_eV": 0.0, "absorption_of_a_small_sphere_in_water_um2_per_um3": {"400 to 700 nm": 27, "700 to 1350 nm": 7.1}, "mean_interband_ε2_from_800_to_2500_nm": 28}, "ground_state": {"method": "r²SCAN", "program": "dft", "energy_above_hull_meV_per_atom": 93, "magnetic_order": "none"}, "notes_on_the_results": {"notes": ["The free electrons' plasma energy is 4.35 eV (4.6 across c and 3.8 along c). The plasmon is given for light polarised across c, where the crystal conducts best. That polarisation's ε₁ first rises through zero at 2.23 eV, but with an ε₂ of 11 that is too damped to count as a plasmon. The lowest zero that is sharp, or has little loss, is the plasmon at 13.65 eV.", "For light polarised across c, the ε₂ of the transitions between bands is already over 1 at 0.3 eV, the lowest energy that is looked at, so no onset is given. A clear window, in which it stays under 1 just above the plasmon, is looked for only where the plasmon lies under 5 eV.", "At 633 nm, by axis, ε is −4.0 + 11i across c and −9.5 + 12i along c. Depending on the polarisation, it reflects 53% across c and 65% along c, a contrast of 12 points.", "The absorption of a small sphere of it in water has no strong, clear peak between 0.5 and 5 eV, but rises to 54 μm² per μm³ by 5 eV. The sphere's plasmon needs ε₁ near −3.5 and a small ε₂.", "From 3.72 eV to 4.21 eV, ε₁ is negative for one polarisation and positive for another, and that is the widest of several such stretches. But to count as hyperbolic it has to be larger in size than ε₂ in both, and no such range is 0.05 eV wide. Within that stretch it comes nearest at 3.97 eV, where ε is −0.57 + 6.8i across c and 0.55 + 6.4i along c."]}, "run_times": {"this_property": ["r²SCAN single point with independent-particle optics (10 atoms, 294 k-points, 147-point k-mesh for the optics, 167 bands, k·p interpolation between the k-points): 3.1 min on 4 vCPUs (Intel Xeon)."]}}